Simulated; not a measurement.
{"formula": "MgTi2O5", "space_group": "Cmcm", "property": "cell", "units": {"volume": "Å³ per atom", "a": "Å", "b": "Å", "c": "Å"}, "notes": ["A calculated cell leaves out zero-point and thermal expansion, unless its method names them.", "The starting structure is a calculated one from the Materials Project, with 16 atoms in the primitive cell.", "Real samples have Mg and Ti partly exchanged. This is the fully ordered structure.", "A method without structure_from relaxed the crystal itself. Its time sums all of its runs on this crystal, with any search of magnetic orders. A method with structure_from starts from that ground state, whose runs its time leaves out, and so does one with relaxed_again_from, which then relaxes the crystal by its own method. Runs on elements and free atoms, which many crystals share, are mostly left out too. Machines differ, so like runs' times can differ severalfold. K-points are counted before symmetry."], "calculated": {"learned potentials": [{"method": "MACE-MPA-0 (a learned potential that was trained on PBE), at its own relaxed structure and not DFT's", "program": "UPET 0.3.1; MACE 0.3.16; ASE 3.30", "calculation": "a look by learned potentials", "values": {"volume": 11.71}, "vCPU_hours": 0.68, "longest_run": "The learned potentials MACE-MPA-0, PET-MAD, PET-OMat and PET-OMATPES, relaxation in each (96 atoms): 93 s on 4 vCPUs (Intel Xeon)", "time_is_shared_with": ["PET-MAD", "PET-OMATPES", "PET-OMat"]}, {"method": "PET-MAD (a learned potential that was trained on r²SCAN), at its own relaxed structure and not DFT's", "program": "UPET 0.3.1; MACE 0.3.16; ASE 3.30", "calculation": "a look by learned potentials", "values": {"volume": 11.38}, "vCPU_hours": 0.68, "longest_run": "The learned potentials MACE-MPA-0, PET-MAD, PET-OMat and PET-OMATPES, relaxation in each (96 atoms): 93 s on 4 vCPUs (Intel Xeon)", "time_is_shared_with": ["PET-OMATPES", "PET-OMat", "MACE-MPA-0"]}, {"method": "PET-OMat (a learned potential that was trained on PBE), at its own relaxed structure and not DFT's", "program": "UPET 0.3.1; MACE 0.3.16; ASE 3.30", "calculation": "a look by learned potentials", "values": {"volume": 11.69}, "vCPU_hours": 0.68, "longest_run": "The learned potentials MACE-MPA-0, PET-MAD, PET-OMat and PET-OMATPES, relaxation in each (96 atoms): 93 s on 4 vCPUs (Intel Xeon)", "time_is_shared_with": ["PET-MAD", "PET-OMATPES", "MACE-MPA-0"]}, {"method": "PET-OMATPES (a learned potential that was trained on r²SCAN), at its own relaxed structure and not DFT's", "program": "UPET 0.3.1; MACE 0.3.16; ASE 3.30", "calculation": "a look by learned potentials", "values": {"volume": 11.39}, "vCPU_hours": 0.68, "longest_run": "The learned potentials MACE-MPA-0, PET-MAD, PET-OMat and PET-OMATPES, relaxation in each (96 atoms): 93 s on 4 vCPUs (Intel Xeon)", "time_is_shared_with": ["PET-MAD", "PET-OMat", "MACE-MPA-0"]}], "the local density approximation": [{"method": "LDA", "program": "our DFT code", "values": {"volume": 10.96, "a": 3.695, "b": 9.613, "c": 9.877}, "vCPU_hours": 0.13, "longest_run": "Our DFT code, LDA relaxation (16 atoms, 48 k-points, 7 steps): 44 s on 4 vCPUs (Intel Xeon)"}], "GGAs": [{"method": "AM05", "program": "VASP 6.6.1", "values": {"volume": 11.34, "a": 3.725, "b": 9.72, "c": 10.02}}, {"method": "BLYP", "program": "our DFT code", "values": {"volume": 11.9, "a": 3.766, "b": 9.889, "c": 10.226}, "vCPU_hours": 0.11, "longest_run": "Our DFT code, BLYP relaxation (16 atoms, 48 k-points, 10 steps): 36 s on 4 vCPUs (Intel Xeon)"}, {"method": "PBE", "program": "VASP 6.6.1", "values": {"volume": 11.64, "a": 3.751, "b": 9.809, "c": 10.123}}, {"method": "PBE", "program": "our DFT code", "values": {"volume": 11.64, "a": 3.75, "b": 9.813, "c": 10.122}, "vCPU_hours": 0.18, "longest_run": "Our DFT code, PBE relaxation (16 atoms, 48 k-points, 7 steps): 70 s on 4 vCPUs (Intel Xeon)"}, {"method": "PBEsol", "program": "our DFT code", "values": {"volume": 11.3, "a": 3.724, "b": 9.713, "c": 9.994}, "vCPU_hours": 0.11, "longest_run": "Our DFT code, PBEsol relaxation (16 atoms, 48 k-points, 8 steps): 26 s on 4 vCPUs (Intel Xeon)"}, {"method": "PBEsol", "program": "VASP 6.6.1", "values": {"volume": 11.3, "a": 3.724, "b": 9.71, "c": 9.999}}, {"method": "revPBE", "program": "our DFT code", "values": {"volume": 11.87, "a": 3.766, "b": 9.881, "c": 10.208}, "vCPU_hours": 0.15, "longest_run": "Our DFT code, revPBE single point with band energies (16 atoms, 48 k-points, bands at 85 k-points): 30 s on 4 vCPUs (Intel Xeon)"}, {"method": "RPBE", "program": "our DFT code", "values": {"volume": 11.95, "a": 3.772, "b": 9.903, "c": 10.237}, "vCPU_hours": 0.13, "longest_run": "Our DFT code, RPBE single point with band energies (16 atoms, 48 k-points, bands at 85 k-points): 33 s on 4 vCPUs (Intel Xeon)"}, {"method": "PBEsol, at 300 K with vibrations, on the crystal relaxed again in that", "program": "Our DFT code; the learned potential PET-OMAD; the learned potential PET-MAD; the learned potential PET-OMat", "relaxed_again_from": "r²SCAN", "calculation": "quasi-harmonic phonons", "notes": ["Learned potentials only chose its wavevectors and screened its stability."], "values": {"volume": 11.43}, "details": {"volume": "and 11.30 without them"}, "vCPU_hours": 7.8, "longest_run": "Our DFT code, PBEsol single point (64 atoms, 20 k-points): 70 s on 16 vCPUs (Intel Xeon)"}], "GGAs with dispersion forces": [{"method": "BEEF-vdW", "program": "VASP 6.6.1", "values": {"volume": 11.76, "a": 3.751, "b": 9.847, "c": 10.186}}, {"method": "optB86b-vdW", "program": "VASP 6.6.1", "values": {"volume": 11.43, "a": 3.737, "b": 9.749, "c": 10.043}}, {"method": "optB88-vdW", "program": "VASP 6.6.1", "values": {"volume": 11.51, "a": 3.742, "b": 9.772, "c": 10.071}}, {"method": "PBE+D3", "program": "our DFT code", "values": {"volume": 11.41, "a": 3.731, "b": 9.75, "c": 10.034}, "vCPU_hours": 0.14, "longest_run": "Our DFT code, PBE+D3 relaxation (16 atoms, 48 k-points, 6 steps): 46 s on 4 vCPUs (Intel Xeon)"}, {"method": "rev-vdW-DF2", "program": "VASP 6.6.1", "values": {"volume": 11.46, "a": 3.737, "b": 9.758, "c": 10.056}}, {"method": "revPBE+D3", "program": "our DFT code", "values": {"volume": 11.4, "a": 3.729, "b": 9.753, "c": 10.03}, "vCPU_hours": 0.14, "longest_run": "Our DFT code, revPBE+D3 relaxation (16 atoms, 48 k-points, 6 steps): 45 s on 4 vCPUs (Intel Xeon)"}, {"method": "rVV10", "program": "VASP 6.6.1", "values": {"volume": 11.71, "a": 3.758, "b": 9.836, "c": 10.135}}, {"method": "vdW-DF-cx", "program": "VASP 6.6.1", "values": {"volume": 11.38, "a": 3.732, "b": 9.732, "c": 10.023}}, {"method": "vdW-DF2", "program": "VASP 6.6.1", "values": {"volume": 12.05, "a": 3.781, "b": 9.934, "c": 10.267}}, {"method": "vdW-DF3-opt2", "program": "VASP 6.6.1", "values": {"volume": 11.41, "a": 3.733, "b": 9.743, "c": 10.037}}], "meta-GGAs": [{"method": "LAK", "program": "VASP 6.6.1", "values": {"volume": 11.51, "a": 3.74, "b": 9.774, "c": 10.075}}, {"method": "MS2", "program": "VASP 6.6.1", "values": {"volume": 11.33, "a": 3.732, "b": 9.719, "c": 9.997}}, {"method": "revTPSS", "program": "VASP 6.6.1", "values": {"volume": 11.48, "a": 3.754, "b": 9.752, "c": 10.035}}, {"method": "r²SCAN", "program": "our DFT code", "values": {"volume": 11.35, "a": 3.728, "b": 9.724, "c": 10.015}, "vCPU_hours": 0.19, "longest_run": "Our DFT code, r²SCAN relaxation (16 atoms, 48 k-points, 5 steps): 55 s on 4 vCPUs (Intel Xeon)"}, {"method": "r²SCAN", "program": "VASP 6.6.1", "values": {"volume": 11.32, "a": 3.728, "b": 9.715, "c": 10.005}}, {"method": "r²SCAN", "program": "ABINIT 10.8.3", "values": {"volume": 11.42, "a": 3.736, "b": 9.741, "c": 10.039}}, {"method": "r²SCAN+D3", "program": "our DFT code", "values": {"volume": 11.25, "a": 3.722, "b": 9.695, "c": 9.974}, "vCPU_hours": 0.17, "longest_run": "Our DFT code, r²SCAN+D3 relaxation (16 atoms, 48 k-points, 7 steps): 73 s on 4 vCPUs (Intel Xeon)"}, {"method": "r²SCAN+D4", "program": "our DFT code", "values": {"volume": 11.27, "a": 3.722, "b": 9.704, "c": 9.988}, "vCPU_hours": 0.22, "longest_run": "Our DFT code, r²SCAN+D4 relaxation (16 atoms, 48 k-points, 6 steps): 66 s on 4 vCPUs (Intel Xeon)"}, {"method": "r²SCAN+rVV10", "program": "our DFT code", "values": {"volume": 11.27, "a": 3.724, "b": 9.704, "c": 9.985}, "vCPU_hours": 0.18, "longest_run": "Our DFT code, r²SCAN+rVV10 relaxation (16 atoms, 48 k-points, 7 steps): 57 s on 4 vCPUs (Intel Xeon)"}, {"method": "SCAN", "program": "VASP 6.6.1", "values": {"volume": 11.26, "a": 3.723, "b": 9.695, "c": 9.983}}, {"method": "r²SCAN, at 300 K with vibrations", "program": "Our DFT code; the learned potential PET-OMAD; the learned potential PET-MAD; the learned potential PET-OMat", "structure_from": "r²SCAN", "calculation": "quasi-harmonic phonons", "notes": ["Learned potentials only chose its wavevectors and screened its stability."], "values": {"volume": 11.48}, "details": {"volume": "and 11.35 without them"}, "vCPU_hours": 7.5, "longest_run": "Our DFT code, r²SCAN single point (32 atoms, 40 k-points): 77 s on 16 vCPUs (Intel Xeon)"}], "hybrid functionals": [{"method": "B3LYP", "program": "our DFT code", "values": {"volume": 11.51, "a": 3.731, "b": 9.775, "c": 10.101}, "vCPU_hours": 0.8, "longest_run": "Our DFT code, B3LYP relaxation (16 atoms, 24 k-points, 7 steps): 1.8 min on 16 vCPUs (Intel Xeon)"}, {"method": "HSE06", "program": "our DFT code", "values": {"volume": 11.27, "a": 3.716, "b": 9.701, "c": 10.001}, "vCPU_hours": 0.68, "longest_run": "Our DFT code, HSE06 relaxation (16 atoms, 24 k-points, 5 steps): 80 s on 16 vCPUs (Intel Xeon)"}, {"method": "HSE06", "program": "VASP 6.6.1", "values": {"volume": 11.26, "a": 3.714, "b": 9.698, "c": 10.007}}, {"method": "HSE06+D3", "program": "our DFT code", "values": {"volume": 11.02, "a": 3.697, "b": 9.632, "c": 9.906}, "vCPU_hours": 1.5, "longest_run": "Our DFT code, HSE06+D3 relaxation (16 atoms, 24 k-points, 5 steps): 3.1 min on 16 vCPUs (Intel Xeon)"}, {"method": "HSEsol", "program": "our DFT code", "values": {"volume": 11.05, "a": 3.699, "b": 9.635, "c": 9.921}, "vCPU_hours": 1.0, "longest_run": "Our DFT code, HSEsol relaxation (16 atoms, 24 k-points, 6 steps): 1.7 min on 16 vCPUs (Intel Xeon)"}, {"method": "PBE0", "program": "our DFT code", "values": {"volume": 11.27, "a": 3.716, "b": 9.701, "c": 10.001}, "vCPU_hours": 1.2, "longest_run": "Our DFT code, PBE0 relaxation (16 atoms, 24 k-points, 5 steps): 3.1 min on 16 vCPUs (Intel Xeon)"}, {"method": "r²SCAN0", "program": "our DFT code", "values": {"volume": 11.12, "a": 3.704, "b": 9.659, "c": 9.948}, "vCPU_hours": 1.7, "longest_run": "Our DFT code, r²SCAN0 relaxation (16 atoms, 24 k-points, 5 steps): 4.3 min on 16 vCPUs (Intel Xeon)"}, {"method": "r²SCANh", "program": "our DFT code", "values": {"volume": 11.25, "a": 3.718, "b": 9.695, "c": 9.989}, "vCPU_hours": 1.2, "longest_run": "Our DFT code, r²SCANh relaxation (16 atoms, 24 k-points, 4 steps): 2.9 min on 16 vCPUs (Intel Xeon)"}], "quantum Monte Carlo and coupled clusters": [{"method": "AFQMC", "program": "Our DFT code; VASP 6.6.1", "structure_from": "r²SCAN", "calculation": "AFQMC on the volume", "qualified_as": {"volume": "in a supercell of 16 atoms, carried to the infinite crystal by the RPA"}, "uncertainty_of_the_calculation": {"volume": 0.14}, "notes": ["Our DFT code calculated the energy by auxiliary-field quantum Monte Carlo (AFQMC) at 10.27, 11.35 and 12.54 Å³ per atom, in a supercell of 16 atoms at one k-point, with a basis made from PBEsol's orbitals. VASP carried it to the infinite crystal by the random-phase approximation (RPA) on Hartree–Fock orbitals. The cell's shape changes as it does under a slight pressure in r²SCAN. At each volume, r²SCAN relaxed the atoms."], "values": {"volume": 11.32}}]}, "without_a_value": [{"methods": ["r²SCAN-L in VASP"], "why": "Our set-up doesn't run it."}, {"methods": ["OFR2 in VASP"], "why": "Our set-up doesn't run it."}]}